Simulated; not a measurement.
{"formula": "Hf2Au8Al", "space_group": "Immm", "property": "orbital make-up of the electronic states", "method": {"name": "r²SCAN, with Löwdin's projections of the states", "program": "our DFT code", "known_error": "In our tests on 61 crystals, our DFT code and VASP agreed within 0.05 eV on a centre and 1 point on a share nine times in ten, but another choice of orbitals often changes a share by 10 to 60% of itself, and typically moves a centre by 0.1 eV, or by 0.3 for an early metal's d and 0.7 for a metal's p."}, "notes": ["Our DFT code projects the states on free atoms' orbitals, made orthogonal by Löwdin's method, and our own script averages over energy, so counts and shares are approximate.", "A shell's centre is the mean energy of the middle 80% of its filled states, over all its element's atoms, and its marks are the means around their 10% and 90% points. Its count includes its share of the bonds, so a formally empty shell has one too.", "Energies are from the Fermi level, and states are counted down to −12 eV, or −17 for Hf 5d and Al 3p. A shell may have gaps between its marks, so its centre is a mean and needn't be a level. Weight in a distant band can pull a mark far out, and the centre too.", "Densities of states are of both spins, and are converged to about 5%, except beside narrow peaks and in dips. Those at the Fermi level are averaged over about 0.1 eV, so beside a steep edge they take in its tail.", "The rest of the states lies in shells that aren't named, such as most elements' outer s, or in no orbital, as between the atoms. Most metals' empty p shells aren't projected on, so their neighbours' counts and shares take in part of that weight.", "These states are calculated without spin–orbit coupling, which would split Au 5d and Hf 5d."], "values": {"filled_shells": {"Hf 5d": {"electrons_per_atom": 3.1, "centre_eV": -3.49, "lower_mark_eV": -7.1, "upper_mark_eV": -0.5}, "Au 5d": {"electrons_per_atom": 9.6, "centre_eV": -5.34, "lower_mark_eV": -7.0, "upper_mark_eV": -3.5}, "Al 3p": {"electrons_per_atom": 2.6, "centre_eV": -4.52, "lower_mark_eV": -8.0, "upper_mark_eV": -1.0}}, "states_at_the_fermi_level_per_eV_per_atom": 0.28, "mean_states_per_eV_per_atom_in_ranges_from_the_fermi_level": {"−1.5 to 0 eV": 0.3, "−0.3 to 0 eV": 0.24, "0 to 0.3 eV": 0.35, "0 to 1.5 eV": 0.45}, "shares_at_the_fermi_level_percent": {"Hf 5d": 44, "Au 5d": 18, "Al 3p": 6, "the rest": 33}, "states_at_the_fermi_level_per_eV_per_atom_of_its_element": {"Hf 5d": 0.68, "Au 5d": 0.068, "Al 3p": 0.18}}, "structure": {"cell": {"a": 4.737, "b": 6.642, "c": 12.623}, "sites": [["Hf", "4i", 0, 0, 0.2017], ["Au", "4g", 0, 0.2128, 0], ["Au", "4j", 0.5, 0, 0.3314], ["Au", "8l", 0, 0.2866, 0.3677], ["Al", "2c", 0.5, 0.5, 0]], "relaxed_in": "r²SCAN", "starting_structure": "a calculated one from the Alexandria database"}, "ground_state": {"method": "r²SCAN", "program": "our DFT code", "energy_above_hull_meV_per_atom": 57, "magnetic_order": "none"}, "notes_on_the_results": {"notes": ["Within 1.5 eV of the Fermi level the density of states, per eV and atom and averaged over about 0.1 eV, is highest (0.63) at +1.45 eV. Within 1.5 eV of the Fermi level it is lowest (0.23) at −0.25 eV."]}, "run_times": {"this_property": ["Our DFT code, r²SCAN single point with density of states (11 atoms, 8×8×8 k-mesh, 15×15×15 k-mesh for the density of states): 96 s on 16 vCPUs (Intel Xeon)."]}}